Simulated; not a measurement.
{"formula": "AgBiZrS4", "space_group": "Imma", "property": "lattice thermal conductivity", "of": {"temperature_K": 300}, "method": {"name": "the phonons' Boltzmann equation with three-phonon, four-phonon and isotope scattering, and wave-like tunnelling between branches, on forces from r²SCAN", "program": "The DFT code, phono3py 4.13 and FourPhonon 1.3, with our own scripts for the force constants", "known_error": "In our test of r²SCAN near 300 K on 7 crystals with such strongly damped phonons, it was typically a factor of 1.4 from the measured value, and mostly too low."}, "notes": ["The crystal is taken as perfectly ordered, and any mixing of its elements on one kind of site, as in a solid solution, would usually lower the conductivity, and greatly if their masses differ widely.", "The conductivity is a mean over directions, for the perfect lattice as it is at 0 K, whether or not that survives to this temperature.", "The force constants were fitted to the forces in 100 randomly displaced supercells, with Born charges found by perturbation theory with r²SCAN.", "The strongest bonds set the cubic forces' share, which says little of a loosely held atom.", "The carriers' medians are weighted by the heat that each mode carries, and that of the free path needn't be the product of the other two. These medians follow whichever modes still carry the heat, so more scattering can raise them.", "Branches are counted from the lowest at each wavevector.", "The phonons' mesh has 630 wavevectors, and a listed mode's share of the heat is that of all its equivalent wavevectors together. The modes nearest Γ also stand for the longer waves that the mesh misses, so their shares, and those of the lowest frequencies, depend on the mesh.", "Tunnelling between branches is in the conductivity, and is left out of the shares of the heat and of the medians.", "An element's sites are numbered in the order in which the structure lists them.", "Wavevectors q are in the reciprocal axes of the conventional cell.", "The vibrations are calculated without spin–orbit coupling, which can shift them with such heavy atoms.", "The remaining notes are on the crystal's structure and ground state.", "r²SCAN puts Cu's and Ag's filled d levels too high, so such a compound's gap is typically 0.6 to 1.1 eV too narrow, and can close."], "caution": "Some of these results are doubtful; see the notes after them.", "values": {"conductivity_W_per_m_K": 1.8, "conductivity_by_axis_W_per_m_K": {"a": 1.9, "b": 1.7, "c": 1.8}, "isotopically_pure_conductivity_W_per_m_K": 1.8, "conductivity_in_100_nm_grains_W_per_m_K": 1.2, "conductivity_by_axis_within_one_100_nm_grain_W_per_m_K": {"a": 1.3, "b": 1.2, "c": 1.2}, "frequency_below_which_heat_is_carried_in_100_nm_grains_cm-1": {"50%": 35, "90%": 163}, "percent_of_heat_by_the_lowest_three_branches_in_100_nm_grains": 63, "lattice_thermal_diffusivity_mm2_per_s": 1.1, "isochoric_heat_capacity_MJ_per_m3_K": 1.59, "heat_carriers": {"median_free_path_nm": 44, "median_speed_km_per_s": 1.8, "median_lifetime_ps": 23, "percent_of_heat_capacity_that_carries_half_the_heat": 0.44}, "frequency_below_which_heat_is_carried_cm-1": {"50%": 27, "90%": 102}, "percent_of_heat_by_frequency_cm-1": {"0 to 20": 28, "20 to 40": 46, "40 to 60": 6, "60 to 80": 3, "80 to 100": 7, "100 to 120": 1, "120 to 140": 1, "140 to 160": 2, "160 to 180": 2, "over 180": 4}, "percent_of_heat_by_branch": {"1": 25, "2": 34, "3": 17, "4": 1, "5": 2, "6": 0, "7 to 42": 21}, "modes_that_carry_the_most_heat": [{"branch": 2, "at": "q = (1/9, 0, 0)", "equivalent_wavevectors": 2, "frequency_cm-1": 12, "speed_km_per_s": 2.3, "lifetime_ps": 190, "percent_of_heat": 3.7}, {"branch": 2, "at": "q = (0, 0, 1/5)", "equivalent_wavevectors": 2, "frequency_cm-1": 14, "speed_km_per_s": 2.2, "lifetime_ps": 140, "percent_of_heat": 3.6}, {"branch": 3, "at": "q = (0, 1/7, 0)", "equivalent_wavevectors": 2, "frequency_cm-1": 25, "speed_km_per_s": 3.9, "lifetime_ps": 40, "percent_of_heat": 3.1}, {"branch": 3, "at": "q = (0, 0, 1/5)", "equivalent_wavevectors": 2, "frequency_cm-1": 26, "speed_km_per_s": 4.2, "lifetime_ps": 35, "percent_of_heat": 3.0}, {"branch": 3, "at": "q = (1/9, 0, 0)", "equivalent_wavevectors": 2, "frequency_cm-1": 20, "speed_km_per_s": 3.9, "lifetime_ps": 48, "percent_of_heat": 2.6}, {"branch": 3, "at": "q = (1/9, 0, 1/5)", "equivalent_wavevectors": 4, "frequency_cm-1": 33, "speed_km_per_s": 3.8, "lifetime_ps": 23, "percent_of_heat": 2.6}, {"branch": 1, "at": "q = (0, 0, 1/5)", "equivalent_wavevectors": 2, "frequency_cm-1": 13, "speed_km_per_s": 2.0, "lifetime_ps": 120, "percent_of_heat": 2.5}, {"branch": 2, "at": "q = (1/9, 1/7, 0)", "equivalent_wavevectors": 4, "frequency_cm-1": 17, "speed_km_per_s": 2.0, "lifetime_ps": 77, "percent_of_heat": 2.5}], "heat_capacity_weighted_anharmonic_linewidth_percent_of_frequency": 4.5, "cubic_forces_at_classical_thermal_displacements_percent_of_harmonic": 21, "four_phonon_percent_of_heat_carrying_phonons_scattering": 14, "tunnelling_percent_of_conductivity": 13}, "structure": {"cell": {"a": 7.638, "b": 7.91, "c": 11.264}, "sites": [["Ag", "4e", 0, 0.25, 0.6313], ["Bi", "4a", 0, 0, 0], ["Zr", "4c", 0.25, 0.25, 0.25], ["S", "8h", 0, 0.0256, 0.2476], ["S", "8i", 0.2458, 0.25, 0.477]], "relaxed_in": "r²SCAN", "starting_structure": "a calculated one from the Alexandria database"}, "ground_state": {"method": "r²SCAN", "program": "dft", "energy_above_hull_meV_per_atom": 0, "magnetic_order": "none"}, "notes_on_the_results": {"notes": ["The conductivity would be 14% higher without four-phonon scattering, and unchanged in the relaxation-time approximation.", "Our own correction for the longest sound waves, which phono3py's mesh samples poorly, gives 14% of the conductivity.", "The grains' walls are taken to scatter every phonon. The conductivity in grains includes 0.24 W/(m K) of tunnelling, which was calculated again with the walls' scattering added to the modes' widths. The values by axis within one grain include tunnelling.", "Tunnelling isn't calculated again for the mean values without four-phonon scattering and with one isotope of each element, but is held at 0.24 W/(m K).", "By the fitted force constants, the lowest optical mode at Γ is 40 cm⁻¹, with 76% of its kinetic energy on Bi and 14% on S (10% on S2); and the lowest mode of the waves that double the cell, at q = (1/2, 0, 1/2), is 25 cm⁻¹, moving the atoms mostly along b, with 64% of its kinetic energy on Bi, 17% on S (12% on S2) and 15% on Ag. Under 40 cm⁻¹ the fit can be off by tens of cm⁻¹, and can hide a weak instability. A mode can be low because its atoms are heavy, so these shares needn't show which atom is held most loosely.", "At 300 K its phonons are strongly damped. Heat then also shifts their frequencies, which is left out, and can change the value by a third or more.", "A separate calculation of its harmonic spectrum, by frozen waves, found no imaginary mode at its own wavevectors."]}, "run_times": {"this_property": ["Drawing of randomly displaced supercells: 1 s on 4 vCPUs (Intel Xeon).", "r²SCAN single point, 102 runs: from 9 s (42 atoms, 9 k-points) to 36 s (70 atoms, 12 k-points) on 16 vCPUs (AMD EPYC), summing to 30 min.", "r²SCAN single point, 2 runs (42 atoms, 6 k-points): 18 s each on 4 vCPUs (AMD EPYC).", "r²SCAN DFPT permittivity and Born charges with their ground state (14 atoms, 72 k-points, further k-points of its own for the field's response): 35 s on 16 vCPUs (AMD EPYC).", "phono3py and FourPhonon, phonon Boltzmann transport with three-phonon scattering and randomly sampled four-phonon processes, after a fit of force constants to given forces (14 atoms, 630 three-phonon q-points): 5.8 min on 16 vCPUs (AMD EPYC).", "Together these used 9.8 vCPU-hours."]}}